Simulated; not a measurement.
{"formula": "CaCu2F11", "space_group": "I4/mcm", "property": "phonon spectrum", "method": {"name": "harmonic phonons by finite displacements in r²SCAN", "program": "Our DFT code for the forces and phonopy 4.13 for the interpolation, with our own scripts for the force constants and sums", "known_error": "In our tests of r²SCAN, 11 of 136 crystals with a measured structure had an imaginary mode, and in 7 crystals whose lowest mode was at 20i to 73i cm⁻¹, VASP's lay within 9 cm⁻¹ of it."}, "notes": ["The force constants are from frozen waves at 4 distinct wavevectors, on a superlattice that is at least 15 Å across.", "The zone's boundary is listed only where a wave doubles the cell.", "The dispersion's lines are in the reciprocal axes of the conventional cell, and run from Γ up to the wave that doubles the primitive cell. A point with * is interpolated, which is least sure for the lowest branches, and can make a real mode imaginary. Without the LO–TO splitting, its longitudinal modes may be too low at ζ = 0, and any interpolated point is less sure.", "A negative frequency is an imaginary one.", "Wavevectors q are in the reciprocal axes of the conventional cell.", "The remaining notes are on the crystal's structure and ground state.", "DFT overbinds the F₃⁻ ion. In our test of the free ion, F⁻ and F₂ bind by 1.03 eV in CCSD(T), but by 1.76 in r²SCAN and 1.24 in HSE06. So a crystal that holds it can seem more stable than it is, by about that difference for each ion. In our tests on three salts of Br₃⁻ and I₃⁻, which are measured from the solid halogens, r²SCAN and HSE06 differed by under 0.1 eV, against 0.6 to 0.7 for those of F₃⁻.", "r²SCAN can choose the wrong magnetic order, or give one to a crystal that really has none."], "caution": "Some of these results are doubtful; see the notes after them.", "structure": {"cell": {"a": 8.766, "c": 9.86}, "sites": [["Ca", "4a", 0, 0, 0.25], ["Cu", "8h", 0.2009, 0.7009, 0], ["F", "4d", 0, 0.5, 0], ["F", "8h", 0.3546, 0.8546, 0], ["F", "32m", 0.0939, 0.2072, 0.3744]], "relaxed_in": "r²SCAN", "starting_structure": "a calculated one from the Alexandria database"}, "values": {"has_imaginary_modes": true, "most_imaginary_frequency_cm-1": -233, "most_imaginary_at": "q = (1/2, 1/2, 0)", "highest_frequency_cm-1": 720, "optical_frequencies_at_gamma_cm-1": [-233, -233, -16, -16, 29, 47, 60, 60, 65, 65, 85, 95, 95, 99, 100, 101, 101, 105, 106, 120, 122, 122, 125, 144, 147, 147, 147, 152, 170, 170, 185, 194, 198, 206, 206, 207, 207, 207, 213, 218, 218, 218, 223, 223, 249, 280, 283, 284, 284, 285, 292, 294, 294, 298, 298, 302, 302, 308, 308, 309, 309, 321, 321, 369, 372, 517, 518, 518, 562, 583, 583, 585, 606, 655, 659, 667, 670, 675, 675, 677, 677], "frequencies_at_zone_boundary_cm-1": {"q = (1/2, 1/2, 0)": [-233, -233, -25, 15, 46, 48, 52, 53, 55, 58, 61, 66, 75, 78, 80, 88, 95, 101, 105, 112, 116, 116, 120, 123, 128, 130, 143, 145, 151, 159, 160, 172, 176, 182, 190, 191, 200, 206, 209, 210, 213, 215, 219, 219, 224, 224, 227, 231, 282, 283, 289, 290, 291, 294, 295, 298, 298, 301, 301, 301, 305, 305, 307, 309, 323, 325, 370, 377, 517, 517, 529, 536, 583, 588, 590, 595, 659, 662, 664, 664, 676, 679, 694, 700], "q = (0, 0, 1)": [-233, -233, -55, 35, 55, 55, 57, 57, 58, 63, 63, 67, 67, 81, 94, 100, 100, 103, 114, 116, 116, 123, 123, 126, 135, 145, 146, 148, 148, 159, 173, 178, 179, 179, 186, 186, 200, 200, 200, 204, 209, 210, 221, 221, 225, 225, 229, 249, 278, 282, 283, 283, 291, 291, 295, 295, 295, 299, 299, 302, 302, 302, 308, 315, 328, 328, 371, 372, 513, 520, 528, 528, 583, 588, 588, 597, 659, 662, 662, 662, 665, 665, 718, 720], "q = (1/2, 0, 1/2)": [-229, -229, 6, 6, 49, 49, 59, 59, 61, 61, 68, 68, 82, 82, 95, 95, 99, 99, 107, 107, 110, 110, 119, 119, 134, 134, 136, 136, 156, 156, 171, 171, 186, 186, 190, 190, 201, 201, 205, 205, 209, 209, 221, 221, 224, 224, 234, 234, 282, 282, 288, 288, 291, 291, 296, 296, 298, 298, 300, 300, 303, 303, 309, 309, 324, 324, 371, 371, 519, 519, 531, 531, 585, 585, 592, 592, 661, 661, 667, 667, 673, 673, 699, 699]}, "dispersion_cm-1": {"(ζ, 0, 0)": {"ζ = 0": [-233, -233, -16, -16, 0, 0, 0, 29, 47, 60, 60, 65, 65, 85, 95, 95, 99, 99, 101, 101, 105, 106, 120, 122, 122, 125, 144, 147, 147, 147, 152, 170, 170, 185, 194, 198, 207, 207, 207, 207, 207, 213, 218, 218, 218, 223, 223, 249, 280, 283, 284, 284, 285, 292, 294, 294, 298, 298, 302, 302, 308, 308, 309, 309, 321, 321, 369, 372, 517, 518, 518, 562, 583, 583, 585, 606, 655, 659, 667, 670, 675, 675, 677, 677], "ζ = 1/2*": [-231, -230, -40, 32, 34, 50, 56, 58, 61, 63, 64, 67, 70, 82, 93, 97, 98, 101, 103, 104, 110, 112, 119, 122, 127, 132, 137, 141, 155, 157, 158, 172, 174, 184, 189, 193, 199, 200, 201, 211, 213, 213, 222, 223, 224, 227, 234, 235, 281, 282, 283, 289, 291, 293, 295, 296, 297, 299, 300, 301, 301, 305, 309, 311, 323, 326, 371, 371, 516, 518, 523, 543, 582, 585, 593, 595, 657, 661, 663, 667, 670, 671, 701, 702], "ζ = 1": [-233, -233, -55, 35, 55, 55, 57, 57, 58, 63, 63, 67, 67, 81, 94, 100, 100, 103, 114, 116, 116, 123, 123, 126, 135, 145, 146, 148, 148, 159, 173, 178, 179, 179, 186, 186, 200, 200, 200, 204, 209, 210, 221, 221, 225, 225, 229, 249, 278, 282, 283, 283, 291, 291, 295, 295, 295, 299, 299, 302, 302, 302, 308, 315, 328, 328, 371, 372, 513, 520, 528, 528, 583, 588, 588, 597, 659, 662, 662, 662, 665, 665, 718, 720]}, "(ζ, ζ, 0)": {"ζ = 0": [-233, -233, -16, -16, 0, 0, 0, 29, 47, 60, 60, 65, 65, 85, 95, 95, 99, 99, 101, 101, 105, 106, 120, 122, 122, 125, 144, 147, 147, 147, 152, 170, 170, 185, 194, 198, 207, 207, 207, 207, 207, 213, 218, 218, 218, 223, 223, 249, 280, 283, 284, 284, 285, 292, 294, 294, 298, 298, 302, 302, 308, 308, 309, 309, 321, 321, 369, 372, 517, 518, 518, 562, 583, 583, 585, 606, 655, 659, 667, 670, 675, 675, 677, 677], "ζ = 1/4*": [-233, -231, -23, -4, 27, 35, 37, 48, 57, 58, 64, 74, 75, 86, 88, 89, 98, 99, 100, 101, 102, 114, 116, 127, 131, 132, 135, 135, 150, 154, 158, 168, 173, 188, 189, 196, 197, 202, 212, 212, 212, 214, 217, 219, 222, 226, 228, 240, 280, 283, 287, 287, 289, 294, 294, 296, 297, 300, 302, 302, 306, 306, 309, 309, 322, 324, 370, 371, 517, 517, 521, 551, 583, 584, 590, 600, 655, 660, 666, 669, 676, 678, 686, 688], "ζ = 1/2": [-233, -233, -25, 15, 46, 48, 52, 53, 55, 58, 61, 66, 75, 78, 80, 88, 95, 101, 105, 112, 116, 116, 120, 123, 128, 130, 143, 145, 151, 159, 160, 172, 176, 182, 190, 191, 200, 206, 209, 210, 213, 215, 219, 219, 224, 224, 227, 231, 282, 283, 289, 290, 291, 294, 295, 298, 298, 301, 301, 301, 305, 305, 307, 309, 323, 325, 370, 377, 517, 517, 529, 536, 583, 588, 590, 595, 659, 662, 664, 664, 676, 679, 694, 700]}, "(0, 0, ζ)": {"ζ = 0": [-233, -233, -16, -16, 0, 0, 0, 29, 47, 60, 60, 65, 65, 85, 95, 95, 99, 99, 101, 101, 105, 106, 120, 122, 122, 125, 144, 147, 147, 147, 152, 170, 170, 185, 194, 198, 207, 207, 207, 207, 207, 213, 218, 218, 218, 223, 223, 249, 280, 283, 284, 284, 285, 292, 294, 294, 298, 298, 302, 302, 308, 308, 309, 309, 321, 321, 369, 372, 517, 518, 518, 562, 583, 583, 585, 606, 655, 659, 667, 670, 675, 675, 677, 677], "ζ = 1/2*": [-231, -231, -36, 34, 34, 42, 46, 46, 64, 64, 66, 76, 81, 81, 95, 97, 99, 101, 107, 110, 110, 119, 124, 126, 126, 138, 148, 148, 148, 150, 159, 176, 176, 188, 194, 194, 199, 205, 205, 208, 210, 211, 211, 215, 215, 224, 224, 249, 277, 285, 286, 286, 287, 290, 296, 296, 296, 298, 298, 304, 304, 305, 305, 314, 324, 324, 371, 372, 516, 522, 522, 540, 585, 586, 586, 596, 657, 661, 666, 666, 675, 675, 696, 700], "ζ = 1": [-233, -233, -55, 35, 55, 55, 57, 57, 58, 63, 63, 67, 67, 81, 94, 100, 100, 103, 114, 116, 116, 123, 123, 126, 135, 145, 146, 148, 148, 159, 173, 178, 179, 179, 186, 186, 200, 200, 200, 204, 209, 210, 221, 221, 225, 225, 229, 249, 278, 282, 283, 283, 291, 291, 295, 295, 295, 299, 299, 302, 302, 302, 308, 315, 328, 328, 371, 372, 513, 520, 528, 528, 583, 588, 588, 597, 659, 662, 662, 662, 665, 665, 718, 720]}}, "density_of_states": {"bin_width_cm-1": 40, "percent_of_modes": [2, 10, 11, 9, 8, 13, 1, 19, 2, 2, 0, 0, 2, 3, 5, 0, 7, 2], "percent_imaginary": 3.4}, "mean_frequency_cm-1": null, "zero_point_energy_meV_per_atom": null, "vibrational_entropy_J_per_K_mol_atoms": null, "isochoric_heat_capacity_J_per_K_mol_atoms": null}, "ground_state": {"method": "r²SCAN", "program": "our DFT code", "energy_above_hull_meV_per_atom": 132, "magnetic_order": "antiferromagnetic"}, "notes_on_the_results": {"notes": ["No Born charges could be had, so the LO–TO splitting is left out near Γ, and the top of each band of modes may be too low. So may the highest frequency, and any gap between the bands may be too wide or not be real.", "There are imaginary modes at 4 of the 4 wavevectors that were calculated. The lowest calculated mode is 233i cm⁻¹ at q = (1/2, 1/2, 0). It has 99% of its kinetic energy on F, and moves the atoms mostly perpendicular to c. F moves furthest. So the crystal would distort at 0 K, unless zero-point motion prevents it. Heat can make such a structure stable, which harmonic phonons can't show.", "The sums over the modes don't count as values, since they need every mode to be real. With every imaginary mode, which is 3.4% of all, taken as a real one of the same size, the sums over the zone give a mean frequency of 270 cm⁻¹, a zero-point energy of 50.2 meV per atom, and at 298 K an entropy of 27.5 and a heat capacity of 21.0 J/(K·mol of atoms). The lowest gap in the spectrum runs from 249 to 277 cm⁻¹.", "The forces are those of its calculated antiferromagnetic order at 0 K.", "The remaining notes are on the crystal's structure and ground state.", "Without a U, the gap in r²SCAN of a compound with moments on an open d shell can be several times too narrow."]}, "run_times": {"this_property": ["Our DFT code, r²SCAN single point, 56 runs (spin-polarised): from 69 s (28 atoms, 6×6×6 k-mesh) to 8.4 min (56 atoms, 108 k-points) on 16 vCPUs, summing to 4.4 h.", "Our DFT code, PBEsol+U single point (28 atoms, 3×3×3 k-mesh, spin-polarised): 11 s on 4 vCPUs (AMD EPYC).", "Our DFT code, PBEsol+U relaxation, 2 runs (28 atoms, spin-polarised): 37 s (6×6×6 k-mesh, 2 steps) and 50 s (5×5×5 k-mesh, 11 steps) on 16 vCPUs.", "Our DFT code, PBEsol+U single point with band energies, 2 runs (28 atoms, 6×6×6 k-mesh, spin-polarised): 26 s (bands at 6 k-points) and 38 s (bands at 59 k-points) on 16 vCPUs (Intel Xeon).", "phonopy, phonon spectrum and thermal properties from given force constants (28 atoms): 3 s on 4 vCPUs (AMD EPYC).", "phonopy, phonon density of states from given force constants (28 atoms): 2 s on 4 vCPUs (AMD EPYC).", "phonopy, phonon dispersion from given force constants (28 atoms): 2 s on 4 vCPUs (AMD EPYC).", "Together these used 71 vCPU-hours."]}}